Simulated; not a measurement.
{"formula": "TmAgSe2", "space_group": "P2_12_12_1", "property": "point defect", "of": {"defect": "Zr on Tm's site"}, "method": {"name": "DD-RSH-CAM supercell at one k-point, with the atoms held where r²SCAN left them after a search in PBEsol, and corrected for its size", "program": "VASP 6.6.1, with our DFT code for the band gap and the permittivities, and pydefect 0.10.1 for the correction", "known_error": "Seventeen donors' levels were 0.19 eV from measured ones on average, but the six deeper than 0.1 eV were 0.4 off and the worst 1.7."}, "notes": ["Charges from +1 to −1 were calculated, in a supercell of 64 atoms whose images lie 10.8 Å apart. There, at one mean-value k-point, away from Γ, VASP relaxed eleven defect structures with PBEsol, and then, with r²SCAN, the best at each charge that the defect held. A relaxation stops, often at its first step in the second functional, once it is predicted to gain under 4 meV more in the first or 8 meV in the second, and that gain is counted. One that runs out of steps may have up to 50 meV left. The size correction (after Kumagai and Oba) uses a static permittivity of 14.7 to 17.6 by axis.", "Where Zr has a partly filled d or f shell, its levels are less sure, since its structures and spins come from semilocal functionals, and a hybrid too can misplace such a shell.", "Each charge's spin was chosen at a k-point that splits degenerate levels, and in PBEsol unless another came close there, so a higher one may be the true one. Only the nearest neighbours are listed, so longer bonds may be left out.", "The remaining notes are on the crystal's structure and ground state.", "Tm is calculated as trivalent, with its 4f electrons held in the core, so their moment and levels are left out. Its PAW file is pslibrary's, regenerated with an added f projector that was set by agreement with VASP.", "Tm's empty 4f level may really lie below the conduction band, and narrow the gap.", "r²SCAN puts Cu's and Ag's filled d levels too high, so such a compound's gap is typically 0.6 to 1.1 eV too narrow, and can close."], "caution": "Some of these results are doubtful; see the notes after them.", "structure": {"cell": {"a": 4.169, "b": 6.803, "c": 13.614}, "sites": [["Ag", "4a", 0.0122, 0.208, 0.3761], ["Tm", "4a", 0.2275, 0.7098, 0.3715], ["Se", "4a", 0.2271, 0.585, 0.7258], ["Se", "4a", 0.2324, 0.9846, 0.5276]], "relaxed_in": "r²SCAN", "starting_structure": "a calculated one from the Materials Project"}, "values": {"host_band_gap_eV": 2.29, "stable_charges": [1, 0, -1], "transition_levels": [{"charges": "+1/0", "above_valence_band_eV": 1.51, "below_conduction_band_eV": 0.78}, {"charges": "0/-1", "above_valence_band_eV": 2.19, "below_conduction_band_eV": 0.1}]}, "ground_state": {"method": "r²SCAN", "program": "our DFT code", "energy_above_hull_meV_per_atom": 5, "magnetic_order_without_4f_moments": "none"}, "notes_on_the_results": {"notes": ["VASP then ran DD-RSH-CAM on four of the defect's structures and on the perfect cell, with the atoms held. Those are the states that were stable in r²SCAN or might become so, with any other spin that lay lowest in PBEsol but that neither of the two could hold, and the hybrid hasn't tested any other charge. The valence-band top is the perfect cell's highest level, moved by r²SCAN's step from its k-point to the true top, and the gap of 2.3 eV is DD-RSH-CAM's by our DFT code. The 4f electrons of Tm are held in the core, so any band edge, level or trapping that they would bring is left out. DD-RSH-CAM's share of exact exchange falls from 100% at short range to 13% at long range, which is the inverse of the crystal's electronic permittivity, and is half way between at 0.4 Å.", "As the Fermi level rises through the gap, the defect's charge goes from +1 to 0, then −1. (+1/0) lies 1.51 eV above the valence-band top and 0.78 eV below the conduction-band bottom. (0/−1) lies 2.19 eV above the valence-band top and 0.10 eV below the conduction-band bottom.", "Counting from the valence-band top, the study from r²SCAN's energies, in HSE06's gap of 2.1 eV, has (+1/0) at 1.29 eV; (0/−1) unsettled at 1.92 eV. That puts (+1/0) 0.77 eV below HSE06's conduction-band bottom. That study's energy at a charge of 0 isn't plain r²SCAN's, whose self-interaction tends to spread a carrier. The trapped electron's energy is taken from its orbital, as calculated in the same structure without that carrier.", "At a charge of +1, it has 6 Se at 2.69 to 2.78 Å, where Tm had 6 Se at 2.81 to 2.84 Å. At a charge of 0, with one unpaired electron and 83% of the atoms' spin on one Zr, it has 6 Se at 2.76 to 2.80 Å, where Tm had 6 Se at 2.81 to 2.84 Å. At a charge of −1, with two unpaired electrons and 74% of the atoms' spin on one Zr, it has 6 Se at 2.80 to 2.87 Å, where Tm had 6 Se at 2.81 to 2.84 Å.", "With self-interaction taken out, the study in r²SCAN traps an electron 0.77 eV from the conduction-band bottom, at a charge of 0. Methods can differ by half an eV or more on such a carrier, even on one structure.", "The level (0/−1) lies so near the conduction-band bottom that the charge −1 may not be stable.", "The remaining notes are on the crystal's structure and ground state.", "The crystal lies 5 meV per atom above another structure of this formula, one built by analogy with a form of TmAgTe₂, in space group P-42_1m."]}, "run_times": {"this_property": ["Our DFT code, r²SCAN DFPT permittivity and Born charges with their ground state (16 atoms, 48 k-points, 960-point k-mesh for the field's response in a reduced basis): 12 min on 16 vCPUs (Intel Xeon).", "Our DFT code, RPA@r²SCAN dielectric matrix at one q-point with its ground state (16 atoms, 2 k-points, 1,611 empty bands, 150 eV screening cutoff): 63 s on 16 vCPUs (Intel Xeon).", "Our DFT code, DD-RSH-CAM single point (16 atoms, 24 k-points): 4.7 min on 16 vCPUs (Intel Xeon).", "Our DFT code, DD-RSH-CAM's screened stand-in single point with band energies (16 atoms, 24 k-points, bands at 2 k-points): 4.2 min on 16 vCPUs (Intel Xeon).", "Our DFT code, r²SCAN single point (16 atoms, 24 k-points): 23 s on 4 vCPUs (AMD EPYC).", "Our DFT code, HSE06 single point with band energies (16 atoms, 24 k-points, bands at 2 k-points): 3.6 min on 16 vCPUs (AMD EPYC).", "Our DFT code, r²SCAN single point with band energies (16 atoms, 64 k-points, bands at 4 k-points): 29 s on 4 vCPUs (AMD EPYC).", "Our DFT code, r²SCAN DFPT Γ-point phonons, permittivity and Born charges with their ground state (16 atoms, 48 k-points, 960-point k-mesh for the field's response in a reduced basis): 4.7 min on one H100 GPU.", "pydefect, finite-size charge corrections, 19 runs: 2 to 4 s each on 4 vCPUs (AMD EPYC), summing to 51 s.", "Its runs, timed or not, include those on the perfect crystal, and the semilocal search for the defect's structures."]}}